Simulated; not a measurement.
{"formula": "ScAg3In", "space_group": "Cmcm", "property": "electric field gradients and quadrupole couplings", "method": {"name": "r²SCAN", "program": "dft", "known_error": "In our tests on 74 crystals, 83 quadrupole couplings of various elements lay typically 10% from the measured ones, and within 25% four times in five, though small ones can be far off."}, "notes": ["The gradients are for atoms at rest. Vzz is the tensor's principal value of largest size. A coupling is the size of eQVzz/h, for the isotope's tabulated quadrupole moment Q (Stone, IAEA, INDC(NDS)-0833, 2021). A site's number counts its element's sites in the structure's order.", "Spin–orbit coupling is left out, which can move the gradients at and beside In. In our tests it moved some heavy elements' by next to nothing, and Bi's in Bi₂Se₃ by over half."], "caution": "Some of these results are doubtful; see the notes after them.", "structure": {"cell": {"a": 4.895, "b": 15.654, "c": 4.891}, "sites": [["Sc", "4c", 0, 0.1464, 0.25], ["Ag", "4c", 0, 0.5454, 0.25], ["Ag", "4c", 0, 0.7507, 0.25], ["Ag", "4c", 0, 0.9525, 0.25], ["In", "4c", 0, 0.3512, 0.25]], "relaxed_in": "r²SCAN", "starting_structure": "a calculated one from the Alexandria database"}, "values": {"sites": {"Sc": {"Vzz_1e21_V_per_m2": 0.59, "asymmetry": 0.97, "isotope": "45Sc", "quadrupole_coupling_size_MHz": 3.13, "highest_NQR_line_MHz": 0.604}, "Ag1": {"Vzz_1e21_V_per_m2": 2.74, "asymmetry": 0.5}, "Ag2": {"Vzz_1e21_V_per_m2": -1.5, "asymmetry": 0.62}, "Ag3": {"Vzz_1e21_V_per_m2": -3.19, "asymmetry": 0.88}, "In": {"Vzz_1e21_V_per_m2": 1.06, "asymmetry": 0.52, "Vzz_axis": "along b (along its bonds to Ag and Sc)", "isotope": "115In", "quadrupole_coupling_size_MHz": 19.7, "highest_NQR_line_MHz": 3.21}}}, "ground_state": {"method": "r²SCAN", "program": "dft", "energy_above_hull_meV_per_atom": 33, "magnetic_order": "none"}, "notes_on_the_results": {"notes": ["At In, a coarser mesh of k-points changes the gradient by 6%.", "By Löwdin's projections, In's p orbital along the axis of Vzz holds 0.98 electrons, and the two across it 1.01 each on average. These counts move charge from anions to cations, so they compare only between sites with like neighbours, and to about 0.03 electron. In our tests an imbalance of under 0.2 electron followed the gradient poorly.", "At Sc, Ag1, Ag2 and Ag3, a coarser mesh of k-points may change the gradient by up to a quarter, or by 0.04 × 10²¹ V/m² where it is small.", "Where the asymmetry is near 1, Vzz's sign and axis say little."]}, "run_times": {"this_property": ["r²SCAN single point with electric field gradients, 2 runs (10 atoms): 14 s (972 k-points) and 28 s (2,160 k-points) on 16 vCPUs (AMD EPYC).", "r²SCAN single point (10 atoms, 480 k-points): 37 s on 4 vCPUs (AMD EPYC).", "Together these used 14 vCPU-minutes."]}}